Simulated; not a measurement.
{"formula": "Cs2KMg2Br7", "space_group": "I4/mmm", "property": "relaxed structure and formation energy", "method": {"name": "r²SCAN+rVV10", "program": "dft"}, "notes": ["A learned potential took the relaxation's first steps, and DFT finished it. No distortion of lower symmetry was looked for, except any that an order of spins or orbitals brings, so the crystal may be unstable against one.", "The hull is built from a list of measured and predicted phases of these elements, in the same method. Most of those were relaxed by a learned potential and then loosely by DFT, which in a few left the potential's cell as it was.", "A label such as Br1 counts that element's sites, in the structure's order.", "The formation energy is relative to bcc Cs, bcc K, hcp Mg and solid Br₂.", "Our list of phases has no other structure of this formula, so none was compared.", "The gap of a halide in r²SCAN+rVV10 is typically 25 to 35% too narrow, by our tests."], "values": {"formation_energy_eV_per_atom": -1.875, "energy_above_hull_meV_per_atom": 45, "cohesive_energy_eV_per_atom": 3.25, "band_gap_eV": 4.06, "gap_is_direct": false, "least_direct_gap_eV": 4.45, "density_g_per_cm3": 3.84, "volume_Å3_per_atom": 32.88, "magnetic_order": "none", "dimensions_of_bonding": 3, "is_polar": false, "nearest_neighbours_Å": {"Mg–Br": 2.63, "Cs–Br": 3.6, "K–Br": 3.67}, "neighbours": {"Cs": "9 Br (1 at 3.60, 4 at 3.67 and 4 at 3.77 Å)", "K": "12 Br (8 at 3.67 and 4 at 3.76 Å) [KBr₁₂ cuboctahedron]", "Mg": "6 Br (1 at 2.63, 4 at 2.66 and 1 at 2.67 Å) [MgBr₆ octahedron, angles 87 to 93°]", "Br1": "2 Mg at 2.67 Å (180° apart) and 4 K at 3.76 Å", "Br2": "1 Mg at 2.63 Å and 5 Cs (1 at 3.60 and 4 at 3.77 Å)", "Br3": "2 Mg at 2.66 Å (174° apart), 2 K at 3.67 Å and 2 Cs at 3.67 Å"}, "lowest_mixture_of_other_formulas": [{"formula": "CsMgBr3", "space_group": "P6_3/mmc", "share_of_atoms": 0.833, "formation_energy_eV_per_atom": -1.908, "structure_is_from": "the Materials Project"}, {"formula": "KBr", "space_group": "Fm-3m", "share_of_atoms": 0.167, "formation_energy_eV_per_atom": -1.979, "structure_is_from": "the Materials Project"}], "energy_above_that_mixture_meV_per_atom": 45}, "structure": {"cell": {"a": 5.316, "c": 27.928}, "sites": [["Cs", "4e", 0, 0, 0.1811], ["K", "2a", 0, 0, 0], ["Mg", "4e", 0, 0, 0.4043], ["Br", "2b", 0, 0, 0.5], ["Br", "4e", 0, 0, 0.31], ["Br", "8g", 0, 0.5, 0.0905]], "relaxed_in": "r²SCAN+rVV10", "before_relaxation": {"source": "a calculated one from the Alexandria database", "space_group": "I4/mmm", "cell": {"a": 5.434, "c": 28.459}, "sites": [["Cs", "4e", 0, 0, 0.1805], ["K", "2a", 0, 0, 0], ["Mg", "4e", 0, 0, 0.4049], ["Br", "2b", 0, 0, 0.5], ["Br", "4e", 0, 0, 0.3117], ["Br", "8g", 0, 0.5, 0.0903]]}}, "notes_on_the_results": {"notes": ["Through its 6 Br, Mg shares corners with 5 Mg (Mg–Br–Mg 174 to 180°). That count leaves out Cs and K.", "No moments survive from a start with parallel spins.", "The band gap is indirect, from the zone-boundary point k = (0.5, 0, 0.5) to Γ. The least direct gap lies at Γ. Here k is in the reciprocal axes of the conventional cell."], "on_the_method": {"known_error": "On compounds with a large volume per atom in our tests, it missed measured formation enthalpies by 0.06 eV per atom and volumes by 1.7% on average. Its competing phases and elements may have used any of our builds. Put on one zero, their energies agreed within 0.13 meV per atom in nine of ten, but about one magnetic run in fifty ended in another state."}}, "run_times": {"relaxation_and_ground_state": ["The learned potential PET-MAD, first guess at the structure, which DFT may not use (12 atoms): 8 s on 4 vCPUs (Intel Xeon).", "r²SCAN+rVV10 single point, 2 runs (12 atoms): 16 s (25 k-points, spin-polarised) and 17 s (100 k-points) on 4 vCPUs (Intel Xeon).", "r²SCAN+rVV10 relaxation (12 atoms, 25 k-points, 6 steps): 22 s on 4 vCPUs (Intel Xeon).", "r²SCAN+rVV10 single point with band energies (12 atoms, 25 k-points, bands at 30 k-points): 7 s on 16 vCPUs (Intel Xeon).", "r²SCAN+rVV10 single point with band energies (12 atoms, 25 k-points, bands at 20 k-points): 15 s on 4 vCPUs (Intel Xeon).", "Together these used 7.1 vCPU-minutes."]}}